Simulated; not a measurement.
{"formula": "Ca6CuIn5", "space_group": "Cmmm", "property": "Bader charges", "method": {"name": "r²SCAN, with Bader's analysis of the density", "program": "our DFT code", "known_error": "In our tests on over 100 crystals, our DFT code's and VASP's mean charges of an element differed by 0.01 e in the median, and by about 0.3 e at most, in perchlorates, where our DFT code's match a calculation with all the electrons."}, "notes": ["Sites are numbered by element in the order of the structure's list, and are given only where an element's atoms differ by 0.05 e or more.", "A Bader charge is not an oxidation state: in a salt it's usually smaller, and in an alloy it also counts how the atoms share the space.", "Our own script averages the atoms' charges, and gives any maximum of the density on a bond between two like atoms of a non-metal or metalloid to those atoms.", "Electrons between the atoms, as in an electride, count as an atom's unless the density has a maximum there."], "values": {"mean_charges_e": {"Ca": 1.31, "Cu": -1.25, "In": -1.32}, "charges_of_unlike_sites_e": {"In1": -1.45, "In2": -1.34, "In3": -1.23}, "mean_basin_volumes_Å3": {"Ca": 15.5, "Cu": 32.7, "In": 40.5}}, "structure": {"cell": {"a": 5.343, "b": 16.055, "c": 7.65}, "sites": [["Ca", "4k", 0, 0, 0.2388], ["Ca", "8n", 0, 0.3401, 0.2456], ["Cu", "2b", 0.5, 0, 0], ["In", "2c", 0.5, 0, 0.5], ["In", "4i", 0, 0.1724, 0], ["In", "4j", 0, 0.1702, 0.5]], "relaxed_in": "r²SCAN", "starting_structure": "a calculated one from the Alexandria database"}, "ground_state": {"method": "r²SCAN", "program": "our DFT code", "energy_above_hull_meV_per_atom": 47, "magnetic_order": "none"}, "run_times": {"this_property": ["Our DFT code, r²SCAN single point with Bader charges (12 atoms, 270 k-points): 14 s on 16 vCPUs (AMD EPYC)."]}}